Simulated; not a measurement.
{"formula": "Na2Zn3SnP4", "space_group": "Cm", "property": "effective masses", "method": {"name": "r²SCAN without spin–orbit coupling or phonons, as the bare bands' conductivity masses, averaged over each edge's carriers at 300 K", "program": "The DFT code and BoltzTraP2 26.3.1"}, "notes": ["A carrier's mass is the harmonic mean over directions.", "The distance to the next band is the least at one k-point, among the states within 0.1 eV of the edge."], "caution": "Some of these results are doubtful; see the notes after them.", "structure": {"cell": {"a": 16.361, "b": 4.011, "c": 6.935, "beta": 115.1}, "sites": [["Na", "2a", 0, 0, 0], ["Na", "2a", 0.4909, 0, 0.4915], ["Zn", "2a", 0.1448, 0, 0.8031], ["Zn", "2a", 0.2956, 0, 0.6166], ["Zn", "2a", 0.6577, 0, 0.3374], ["Sn", "2a", 0.8084, 0, 0.1445], ["P", "2a", 0.1263, 0, 0.4579], ["P", "2a", 0.3649, 0, 0.0094], ["P", "2a", 0.6362, 0, 0.9724], ["P", "2a", 0.8591, 0, 0.539]], "relaxed_in": "r²SCAN", "starting_structure": "a calculated one, made by putting other elements into a structure from the Materials Project or the Crystallography Open Database and relaxing it with the learned potential PET-OMat"}, "values": {"electron_mass_mₑ": 0.19, "electron_masses_by_direction_mₑ": {"along b": 0.11, "at 7° from c": 0.17, "at 7° from the normal to the bc plane": 1.2}, "electron_density_of_states_mass_mₑ": 0.25, "effective_density_of_conduction_states_at_300_K_per_cm3": 3.1e+18, "conduction_bottom_at": "Γ", "distance_to_the_next_conduction_band_eV": 1.08, "hole_mass_mₑ": 0.44, "hole_masses_by_direction_mₑ": {"along b": 0.19, "along c": 0.81, "normal to the bc plane": 5.2}, "hole_density_of_states_mass_mₑ": 0.84, "effective_density_of_valence_states_at_300_K_per_cm3": 1.9e+19, "valence_top_at": "Γ", "distance_to_the_next_valence_band_eV": 0.06}, "ground_state": {"method": "r²SCAN", "program": "dft", "energy_above_hull_meV_per_atom": 25, "magnetic_order": "none"}, "notes_on_the_results": {"notes": ["The gap of these bands, 0.57 eV, is well under HSE06's with spin–orbit coupling, 0.97, so a light band's mass is probably too light.", "The remaining notes are on the crystal's structure and ground state.", "At its size, the gap in r²SCAN is typically 20 to 40% too narrow, by our tests, and can be under half the real one."], "on_the_method": {"known_error": "These bands' gap is far from HSE06's, which our tests don't cover, and a light band's mass can then be off by a factor of two or more."}}, "run_times": {"this_property": ["r²SCAN single point with band energies, 6 runs (10 atoms, 135 k-points): from 12 s (bands at 256 k-points) to 27 s (bands at 320 k-points) on 16 vCPUs (Intel Xeon), summing to 1.7 min.", "BoltzTraP2, band interpolation and Boltzmann transport (10 atoms, 3 bands, 601 irreducible k-points): 21 s on 4 vCPUs (AMD EPYC).", "Together these used 28 vCPU-minutes."]}}